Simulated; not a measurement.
{"formula": "FeIr5Al4", "space_group": "P4/mmm", "property": "plasma frequency and Fermi velocity", "method": {"name": "r²SCAN", "program": "The DFT code and BoltzTraP2 26.3.1", "known_error": "In our tests on 28 metals, its plasma frequencies missed the measured ones by 13% in the median and were mostly too high, most of all in the magnets Fe and FeSn, at 1.7 and 2.6 times the measured."}, "notes": ["BoltzTraP2 interpolated the bands from 387 irreducible k-points. The sums over the Fermi surface are at 300 K, without spin–orbit coupling. The plasma frequency is Drude's, unscreened. All electrons are taken to have one mean free path λ, which isn't calculated. Correlations that make electrons heavier are left out.", "These are the figures of the magnetic order that is given, and can change much with that order.", "The remaining notes are on the crystal's structure and ground state.", "r²SCAN puts the magnetic metals Cr, Fe and Co too low in energy beside many of their compounds, so one that has been made can seem unstable, most of all where that element is among its competing phases.", "r²SCAN can give a metal moments that are too large, or that the real one lacks, and can choose the wrong order."], "structure": {"cell": {"a": 2.988, "c": 15.051}, "sites": [["Fe", "1a", 0, 0, 0], ["Ir", "1d", 0.5, 0.5, 0.5], ["Ir", "2h", 0.5, 0.5, 0.1029], ["Ir", "2h", 0.5, 0.5, 0.3017], ["Al", "2g", 0, 0, 0.1994], ["Al", "2g", 0, 0, 0.4]], "relaxed_in": "r²SCAN", "starting_structure": "a calculated one from the Alexandria database"}, "values": {"plasma_frequency_eV": 3.77, "rms_fermi_velocity_1e5_m_per_s": 6.13, "resistivity_times_mean_free_path_1e-16_ohm_m2": 25.7, "lowest_plasma_frequency_eV": 2.83, "highest_plasma_frequency_eV": 4.16, "resistivity_times_mean_free_path_along_best_axis_1e-16_ohm_m2": 20.2, "resistivity_times_mean_free_path_along_worst_axis_1e-16_ohm_m2": 55.2, "spin_polarisation_of_current_percent": 20}, "ground_state": {"method": "r²SCAN", "program": "dft", "energy_above_hull_meV_per_atom": 7, "magnetic_order": "ferromagnetic"}, "notes_on_the_results": {"notes": ["The plasma frequency is 4.16 eV in the ab plane and 2.83 along c, with a root mean square of 3.77.", "The resistivity times λ is 20.2 × 10⁻¹⁶ Ω m² in the ab plane and 55.2 along c, with a harmonic mean of 25.7.", "The mean plasma frequency is 2.92 eV for the majority spin and 2.38 eV for the minority spin, which add in squares. In these sums the two spins have 0.07 and 0.12 states per eV and atom, with root-mean-square velocities of 7.84 and 4.88 × 10⁵ m/s. With one relaxation time, the current's spin polarisation is 20%, in favour of the majority spin."]}, "run_times": {"this_property": ["r²SCAN single point with band energies, 5 runs (10 atoms, 676 k-points, spin-polarised): from 11 s (bands at 70 k-points) to 22 s (bands at 320 k-points) on 16 vCPUs (AMD EPYC), summing to 88 s.", "BoltzTraP2, band interpolation and Boltzmann transport, 3 runs (10 atoms, 23 bands): from 37 s (70 irreducible k-points) to 52 s (156 irreducible k-points) on 4 vCPUs (Intel Xeon), summing to 2.3 min.", "Together these used 33 vCPU-minutes."]}}